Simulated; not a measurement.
{"formula": "AlNbO4", "space_group": "C2/m", "property": "point defect", "of": {"defect": "interstitial H"}, "method": {"name": "r²SCAN supercell at one k-point, searched from several starting structures in PBEsol, corrected for its size, and set against HSE06's band edges", "program": "VASP 6.6.1, with our DFT code for the band edges and the permittivity, and pydefect 0.10.1 for the correction"}, "notes": ["Charges from +1 to −1 were calculated, in a supercell of 96 atoms whose images lie 10.0 Å apart. There, at one mean-value k-point, away from Γ, VASP relaxed ten defect structures with PBEsol, and then, with r²SCAN, the best at each charge that the defect held. A relaxation stops, often at its first step in the second functional, once it is predicted to gain under 4 meV more in the first or 8 meV in the second, and that gain is counted. One that runs out of steps may have up to 50 meV left. The size correction (after Kumagai and Oba) uses a static permittivity of 8.0 to 14.4 by axis.", "Only its likeliest places were calculated, so a lower one may have been missed. Only the nearest neighbours are listed, so longer bonds may be left out. In such a compound of Nb, HSE06's gap may be too wide as well as too narrow, and the levels' depths err with it. The edges' error also passes into the formation energies of charged states, and of those with a shallow or localised carrier.", "The remaining notes are on the crystal's structure and ground state.", "A crystal with this formula and space group has been made, but this one began from another, predicted structure, and needn't have the same arrangement of atoms.", "In a wide-gap oxide of Ti, V, Nb, Ta, Mo or W, the gap in r²SCAN is typically 0 to 15% below the measured edge of absorption, by our tests."], "caution": "Some of these results are doubtful; see the notes after them.", "structure": {"cell": {"a": 11.828, "b": 3.769, "c": 6.611, "beta": 105.91}, "sites": [["Al", "4i", 0.0994, 0, 0.1814], ["Nb", "4i", 0.1905, 0, 0.7521], ["O", "4i", 0.0624, 0, 0.8778], ["O", "4i", 0.1291, 0, 0.4748], ["O", "4i", 0.2659, 0, 0.1721], ["O", "4i", 0.3651, 0, 0.8056]], "relaxed_in": "r²SCAN", "starting_structure": "a calculated one from the Materials Project"}, "values": {"host_band_gap_eV": 4.67, "stable_charges": [1, 0, -1], "transition_levels": [{"charges": "+1/0", "above_valence_band_eV": 3.68, "below_conduction_band_eV": 1.0, "kind": "electron localised at the defect"}, {"charges": "0/-1", "above_valence_band_eV": null, "below_conduction_band_eV": null}], "formation_energy_with_fermi_level_at_valence_band_top_eV": {"+1": -2.6, "0": 1.08, "-1": 5.51}, "formation_energy_with_fermi_level_in_mid_gap_eV": -0.26, "growth_for_these_energies": {"favours_the_defect": "most", "chemical_potentials_from_elements_at_0_K_eV": {"H": -0.71}, "in_equilibrium_with": ["H₂ gas at 1000 K and 1 bar"]}, "unpaired_electrons": {"+1": 0, "0": 1, "-1": 0}, "capture_of_a_carrier": {"charge_before": 0, "captures": "hole", "zero_phonon_line_eV": 3.68, "relaxation_energy_eV": 0.91, "mean_phonon_energy_meV": 90, "huang_rhys_factor": 10.1, "classical_barrier_to_nonradiative_capture_eV": 2.11, "emission_peak_if_radiative_eV": 2.77, "emission_width_at_300_K_eV": 0.69}}, "ground_state": {"method": "r²SCAN", "program": "our DFT code", "energy_above_hull_meV_per_atom": 51, "magnetic_order": "none"}, "notes_on_the_results": {"notes": ["Aligned by the mean electrostatic potential, HSE06's valence-band top lies 0.77 eV below r²SCAN's, and its conduction-band bottom 0.38 eV above r²SCAN's, whose gap is 3.52 eV with the supercell's settings. Unless it is said below, a deep level stays put while those edges move, so its depth changes by that edge's shift.", "At the level (+1/0) the electron is localised on a single Nb (one with 6 O neighbours). Its energy is taken from the orbital that it fills, in the distorted cell with that orbital empty, since r²SCAN would spread it out, and moves with the conduction-band bottom from r²SCAN to HSE06. The level (0/−1) isn't settled, since if the localised electron comes out too deep, it comes out too near the conduction band. The crossing (+1/−1) doesn't depend on that, and lies 4.05 eV above the valence-band top.", "At a charge of +1, it has 1 O at 0.99 Å. At a charge of −1, it has 2 Nb at 2.02 Å and 3 O at 2.14 to 2.44 Å. At a charge of 0 the defect has the localised electron. 78% of its orbital is on one Nb, with 8% on one O nearby. The Nb's 6 bonds to O, of 1.79 to 2.54 Å, lengthen by between 0.00 and 0.13 Å.", "At a charge of 0 the defect can capture a hole from the valence-band top, which frees 3.68 eV. The atoms then move, by 1.5 amu^½ Å in mass-weighted distance, and give 0.91 eV to phonons, so the emission peaks at 2.77 eV. Of that relaxation, 0.29 eV is the correction for the cell's size, mostly for the ions' polarisation beyond it. The motion and its forces are only those within the cell. By the forces that set off that motion, the phonons' mean energy is 90 meV, and so the Huang–Rhys factor is 10. That makes the band 0.67 eV wide at half its height in the cold, and 0.69 eV at 300 K. The two states' parabolas cross 2.1 eV up, which is the classical barrier to capture without light. Any error in HSE06's gap passes into these energies. Stiff modes rule the phonons' mean energy, so the Huang–Rhys factor is a lower bound. The hole is taken from its band's edge, though by this method it first traps itself in this crystal, by 0.95 eV, which would lower the zero-phonon line by as much. In our tests in GaN, this method's emission peaks were 0.15 to 0.9 eV too low.", "By this method an electron also traps itself in the perfect crystal, by 0.42 eV, so no more than the rest of its depth binds it to the defect.", "These numbers aren't settled, and are only for information. Counted from the valence-band top, the runs put the level (0/−1) at 4.43 eV.", "H₂ is taken as no richer than at 1000 K and 1 bar, and all else is at 0 K. Steam and hydrogen's other gaseous compounds are counted only as solids at 0 K, so in a crystal that hydrogen reduces easily the true formation energy is higher. With the Fermi level less than 2.60 eV above the valence-band top its energy is below zero, so it would form until it had pushed the Fermi level back.", "The remaining notes are on the crystal's structure and ground state.", "The crystal lies 51 meV per atom above another structure of this formula, one from the Materials Project in space group C2/m too but with its atoms arranged differently."], "on_the_method": {"known_error": "This sort of defect wasn't checked systematically, but donors' levels deeper than 0.1 eV were 0.4 eV from measured ones on average, and anion vacancies' 0.6 eV; formation energies were 0.5 eV off for Schottky and Frenkel pairs, nearly all in halides, and a like calculation of neutral oxygen vacancies was 0.8 eV off."}}, "run_times": {"this_property": ["Our DFT code, r²SCAN single point (12 atoms, 72 k-points): 9 s on 4 vCPUs (AMD EPYC).", "Our DFT code, HSE06 single point with band energies (12 atoms, 36 k-points, bands at 4 k-points): 29 s on 16 vCPUs (AMD EPYC).", "Our DFT code, r²SCAN single point with band energies (12 atoms, 128 k-points, bands at 4 k-points): 12 s on 4 vCPUs (AMD EPYC).", "Our DFT code, r²SCAN DFPT Γ-point phonons, permittivity and Born charges with their ground state (12 atoms, 72 k-points, further k-points of its own for the field's response): 18 s on 16 vCPUs (AMD EPYC).", "pydefect, finite-size charge corrections, 17 runs: 2 to 5 s each on 4 vCPUs (AMD EPYC), summing to 48 s.", "Its runs, timed or not, include those on the perfect crystal, and any on an element, but not those behind its hull of competing phases."]}}